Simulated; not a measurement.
{"material": "amorphous SiO₂/largely crystalline HfO₂ with an oxide layer of 50% Al and 50% Mg", "family": "dipole layers between amorphous silica and largely crystalline hafnia", "design": {"dopant": "Al", "codopant": "Mg", "share": 50}, "added_cations_1e14_per_cm2": {"Al": 3.63, "Mg": 3.63}, "method": "Learned potentials made this structure. NEP89 quenched the two films, and PET-MAD relaxed them, and then, with every mass set to 25 u, melted the middle of the stack at 5000 K, held it at 3200 K for 4.5 ps, cooled it to 1400 K in 9 ps and then to 100 K, and relaxed it. r²SCAN at 500 eV (PAW, Γ point, dipole correction) then relaxed it for up to 12 steps, towards 0.12 eV/Å. Atoms tagged 0 stayed where the potentials put them, and those tagged 2 moved as one body. The undoped stacks' and crystalline oxides' values were calculated beforehand in the DFT code, with the same PAW files. A threshold shift is the vacuum step of a blank, which is the same stack with a layer of HfO₂, less this stack's.", "check_against_measurements": "This method missed its check: for six elements, differences between mean shifts were 0.32 V off, where 0.25 was allowed and predicting no change gives 0.44. That supports a large change's direction, and not its size. The other quantities are unchecked. Measured with Al alone, in other stacks: +40 mV for each 10¹⁴/cm² (Suarez-Segovia et al., IEEE Electron Device Letters), and +0.12 V for 0.56 nm of its oxide (Zheng et al., IEEE Transactions on Electron Devices, 2022).", "limits": "There is no silicon channel, gate metal or fixed charge, and the layer was put at the interface by hand. The potentials have no explicit long-range electrostatics. PET-MAD's energies favour large dipoles more than r²SCAN's do, so it probably exaggerates differences between layers. The slab's free faces can set its gap. The melt's height is fixed by an assumed volume for each oxide, which the added thickness mostly repeats.", "note": "This is one small glass. Its step scatters from glass to glass by 0.6 to 1.2 V, depending on the layer, so only the mean of many is a prediction. A state's shares are as the DFT code divides it among the atoms, and another division would give other shares.", "zero_of_the_shifts": "The blank only adds HfO₂ to HfO₂, which should shift nothing, yet its vacuum step lies 0.26 ± 0.05 V from that of the stack with no layer, for an unknown cause. So the zero of these shifts is unsure by about that much, and those from the blank were mostly more negative than the measured ones.", "threshold_shift_of_all_cells_V": {"mean": -0.264, "standard_error": 0.083, "cells": 128, "mean_from_the_stack_with_no_layer": 0.0}, "r2SCAN": {"vacuum_step_hafnia_less_silica_eV": -1.201, "slab_gap_eV": 4.005, "highest_filled_state_shares": {"Si": 0.01, "O": 0.94, "Hf": 0.0, "Mg": 0.0, "Al": 0.05}, "lowest_empty_state_shares": {"Si": 0.0, "O": 0.4, "Hf": 0.59, "Mg": 0.0, "Al": 0.0}, "threshold_shift_V": -0.774, "largest_force_left_eV_per_angstrom": 0.101, "dopants": {"Al": {"effective_coordination_number": 3.97, "oxygen_bond_angstrom": 1.78, "share_of_its_oxygens_on_Si": 0.73, "share_of_its_oxygens_on_Hf": 0.2}, "Mg": {"effective_coordination_number": 4.06, "oxygen_bond_angstrom": 2.011, "share_of_its_oxygens_on_Si": 0.67, "share_of_its_oxygens_on_Hf": 0.33}}, "Si_O_Si_bridges": 40, "oxygens_on_one_Si": 17, "O_O_bonds": 0}, "structure_from_the_learned_potentials": {"cell_angstrom": [10.5, 10.5, 28.0], "elements": "Si Si O O O Si O Si Si O O Si O O Si O O O O O O Si O O Si Si Si Si O O O Si O O O O Si O Si O O O O O Si O O O Si O O Si O Si O O Si O O O Si O Si O O O O O Si O Si O O O O Hf O Hf O Hf O O Hf O Hf Hf O O Hf O O O Hf O Hf O Hf O O O Hf O Hf O Hf Hf O Hf O O O O O O O O O O O O Hf O O O O Hf Hf O O Hf O O O Hf Hf Hf O Hf O O Hf O O O O Mg O Mg O O O Al Al O Mg O O Mg Al Al O O", "tags": "011011000100011110110110101111011001110111111100100100111010000011000100212111112222122221121212211111221112212111212121221212121222212221112211111111111111111111", "positions_angstrom": [[5.265, 9.789, 6.153], [7.619, 5.715, 9.226], [1.572, 8.986, 15.525], [4.364, 3.748, 6.558], [8.644, 5.055, 10.34], [3.966, 5.616, 15.721], [2.082, 4.79, 7.208], [4.171, 7.804, 8.166], [0.012, 1.104, 6.88], [4.086, 10.203, 11.716], [4.382, 6.175, 7.886], [0.307, 8.926, 5.888], [2.952, 1.602, 7.363], [7.016, 1.362, 13.918], [7.644, 8.167, 10.735], [6.368, 4.052, 13.606], [7.431, 2.045, 10.162], [5.263, 8.869, 7.53], [9.912, 2.607, 10.361], [9.298, 0.552, 11.846], [6.665, 4.502, 8.678], [4.866, 8.794, 11.086], [1.823, 2.94, 9.095], [0.81, 10.486, 5.991], [10.48, 10.321, 12.709], [8.231, 9.89, 6.125], [0.075, 9.513, 15.244], [5.407, 7.908, 14.044], [4.376, 2.159, 13.443], [1.371, 10.148, 11.917], [0.596, 0.721, 8.378], [8.707, 1.955, 11.18], [0.85, 3.33, 13.68], [3.448, 6.298, 5.517], [4.139, 8.991, 5.227], [4.314, 6.87, 14.753], [2.631, 0.503, 11.339], [8.499, 2.973, 12.462], [2.056, 1.378, 8.696], [3.32, 4.538, 12.308], [8.964, 8.358, 9.746], [0.197, 0.562, 14.289], [6.86, 6.845, 10.121], [5.184, 2.103, 15.905], [10.039, 4.232, 10.239], [2.34, 1.992, 11.755], [1.498, 8.148, 5.097], [10.365, 4.466, 8.684], [7.518, 2.899, 13.805], [6.758, 9.815, 5.466], [2.825, 8.132, 7.308], [6.243, 3.13, 9.614], [8.307, 6.558, 7.978], [2.994, 7.885, 5.7], [4.118, 8.146, 9.786], [2.767, 0.402, 9.731], [3.991, 2.625, 14.952], [8.932, 0.849, 6.517], [6.383, 9.277, 10.703], [9.318, 9.075, 5.199], [3.603, 5.219, 6.778], [0.397, 2.699, 6.769], [4.455, 2.186, 7.164], [5.073, 0.924, 6.327], [5.515, 3.507, 10.97], [0.503, 4.62, 11.475], [5.297, 2.321, 8.563], [10.45, 8.149, 7.306], [1.056, 3.74, 7.878], [4.967, 7.898, 12.438], [9.045, 8.014, 8.136], [8.076, 9.159, 7.558], [2.062, 5.724, 22.843], [3.882, 7.621, 17.241], [9.058, 5.724, 22.84], [8.924, 8.573, 17.557], [9.152, 6.083, 14.112], [3.826, 6.005, 18.687], [9.118, 8.68, 15.468], [7.353, 0.806, 18.806], [9.051, 2.914, 22.899], [2.056, 0.473, 22.849], [0.309, 1.765, 22.477], [0.313, 0.512, 20.894], [9.038, 3.464, 17.406], [9.064, 9.603, 21.38], [9.062, 0.475, 22.851], [0.308, 3.238, 21.091], [3.81, 7.013, 22.475], [3.765, 3.015, 17.832], [5.497, 7.158, 19.133], [5.559, 8.163, 22.902], [7.272, 6.005, 18.779], [5.555, 0.473, 22.836], [2.187, 8.672, 17.458], [7.317, 0.506, 20.893], [2.06, 4.351, 21.372], [8.878, 4.536, 19.221], [2.623, 5.419, 16.641], [1.904, 9.902, 19.129], [5.743, 3.391, 17.537], [5.718, 9.865, 19.32], [9.055, 4.349, 21.374], [7.296, 5.76, 20.893], [0.355, 6.179, 18.825], [3.709, 1.087, 18.811], [9.025, 9.86, 19.192], [5.553, 4.353, 21.376], [2.062, 2.916, 22.9], [0.302, 7.749, 17.505], [2.06, 8.166, 22.901], [2.179, 7.171, 18.997], [0.206, 2.474, 16.537], [5.624, 1.872, 18.971], [7.314, 8.484, 21.09], [1.779, 1.927, 18.7], [5.555, 5.721, 22.854], [9.182, 1.93, 18.838], [3.798, 0.504, 20.888], [0.137, 4.807, 17.376], [5.56, 9.595, 21.372], [5.552, 2.914, 22.9], [5.058, 5.349, 16.91], [3.811, 8.48, 21.083], [8.989, 7.101, 19.039], [3.805, 1.764, 22.469], [1.845, 3.583, 17.412], [3.807, 3.228, 21.075], [5.635, 4.59, 19.24], [7.309, 7.013, 22.477], [0.313, 8.484, 21.08], [0.314, 5.761, 20.888], [7.302, 3.234, 21.081], [0.227, 0.657, 18.694], [0.312, 7.017, 22.471], [2.061, 9.602, 21.374], [3.814, 5.757, 20.892], [5.541, 8.68, 17.752], [2.058, 4.649, 19.192], [5.442, 9.487, 14.529], [7.305, 1.767, 22.471], [9.065, 8.164, 22.903], [7.465, 4.765, 17.07], [7.386, 2.147, 17.158], [7.161, 10.038, 17.194], [6.587, 0.697, 15.718], [3.885, 10.17, 17.439], [5.351, 0.456, 13.184], [2.524, 2.221, 15.537], [10.221, 8.931, 13.493], [6.858, 7.255, 14.387], [4.843, 3.794, 12.55], [1.879, 3.641, 12.212], [4.025, 4.249, 14.838], [7.509, 5.428, 15.02], [10.375, 10.24, 16.881], [8.503, 3.5, 14.952], [9.852, 4.519, 13.323], [8.654, 7.726, 13.851], [0.849, 2.138, 14.921], [7.199, 7.507, 17.299], [8.141, 8.11, 12.221]]}, "structure_after_r2SCAN": {"cell_angstrom": [10.5, 10.5, 28.0], "elements": "Si Si O O O Si O Si Si O O Si O O Si O O O O O O Si O O Si Si Si Si O O O Si O O O O Si O Si O O O O O Si O O O Si O O Si O Si O O Si O O O Si O Si O O O O O Si O Si O O O O Hf O Hf O Hf O O Hf O Hf Hf O O Hf O O O Hf O Hf O Hf O O O Hf O Hf O Hf Hf O Hf O O O O O O O O O O O O Hf O O O O Hf Hf O O Hf O O O Hf Hf Hf O Hf O O Hf O O O O Mg O Mg O O O Al Al O Mg O O Mg Al Al O O", "tags": "011011000100011110110110101111011001110111111100100100111010000011000100212111112222122221121212211111221112212111212121221212121222212221112211111111111111111111", "positions_angstrom": [[5.265, 9.789, 6.153], [7.589, 5.73, 9.209], [1.352, 8.965, 15.327], [4.364, 3.748, 6.558], [8.608, 5.083, 10.33], [3.736, 5.551, 15.512], [2.082, 4.79, 7.208], [4.171, 7.804, 8.166], [0.012, 1.104, 6.88], [3.974, 10.16, 11.704], [4.382, 6.175, 7.886], [0.307, 8.926, 5.888], [2.952, 1.602, 7.363], [6.924, 1.309, 13.797], [7.532, 8.214, 10.654], [6.271, 3.988, 13.545], [7.41, 2.025, 10.057], [5.263, 8.869, 7.53], [9.876, 2.616, 10.318], [9.205, 0.485, 11.673], [6.665, 4.502, 8.678], [4.772, 8.803, 11.024], [1.826, 2.94, 9.094], [0.81, 10.486, 5.991], [10.361, 10.239, 12.548], [8.231, 9.89, 6.125], [-0.148, 9.483, 15.061], [5.239, 7.838, 13.925], [4.276, 2.082, 13.295], [1.262, 10.032, 11.779], [0.596, 0.721, 8.378], [8.662, 1.923, 11.08], [0.729, 3.34, 13.617], [3.448, 6.298, 5.517], [4.139, 8.991, 5.227], [4.115, 6.786, 14.54], [2.523, 0.449, 11.312], [8.424, 2.919, 12.372], [2.056, 1.378, 8.696], [3.237, 4.457, 12.182], [8.911, 8.369, 9.743], [0.01, 0.525, 14.097], [6.788, 6.869, 10.051], [4.962, 1.969, 15.768], [9.988, 4.24, 10.218], [2.138, 1.906, 11.769], [1.498, 8.148, 5.097], [10.365, 4.466, 8.684], [7.435, 2.844, 13.696], [6.758, 9.815, 5.466], [2.825, 8.132, 7.308], [6.242, 3.137, 9.586], [8.307, 6.558, 7.978], [2.994, 7.885, 5.7], [4.017, 8.144, 9.754], [2.776, 0.407, 9.72], [3.803, 2.511, 14.794], [8.932, 0.849, 6.517], [6.265, 9.315, 10.594], [9.318, 9.075, 5.199], [3.603, 5.219, 6.778], [0.397, 2.699, 6.769], [4.455, 2.186, 7.164], [5.073, 0.924, 6.327], [5.535, 3.498, 10.952], [0.447, 4.632, 11.442], [5.297, 2.321, 8.563], [10.45, 8.149, 7.306], [1.056, 3.74, 7.878], [4.879, 7.85, 12.315], [9.045, 8.014, 8.136], [8.076, 9.159, 7.558], [1.773, 5.75, 22.608], [3.615, 7.612, 17.006], [8.768, 5.75, 22.604], [8.66, 8.577, 17.364], [8.968, 6.063, 13.997], [3.568, 6.025, 18.473], [8.859, 8.705, 15.265], [7.102, 0.821, 18.603], [8.761, 2.94, 22.664], [1.767, 0.499, 22.614], [0.019, 1.791, 22.242], [0.023, 0.538, 20.658], [8.801, 3.453, 17.184], [8.775, 9.629, 21.144], [8.773, 0.501, 22.615], [0.018, 3.264, 20.855], [3.52, 7.04, 22.24], [3.516, 3.015, 17.589], [5.223, 7.186, 18.911], [5.27, 8.19, 22.667], [6.998, 6.011, 18.543], [5.266, 0.499, 22.6], [1.928, 8.67, 17.257], [7.028, 0.532, 20.658], [1.771, 4.377, 21.136], [8.615, 4.564, 18.981], [2.358, 5.37, 16.363], [1.614, 9.904, 18.914], [5.488, 3.38, 17.326], [5.412, 9.898, 19.079], [8.766, 4.375, 21.138], [7.006, 5.786, 20.658], [0.069, 6.175, 18.586], [3.467, 1.086, 18.588], [8.773, 9.884, 18.974], [5.263, 4.379, 21.14], [1.773, 2.942, 22.664], [0.024, 7.73, 17.269], [1.77, 8.192, 22.666], [1.9, 7.17, 18.76], [0.005, 2.393, 16.392], [5.372, 1.895, 18.763], [7.025, 8.51, 20.855], [1.551, 1.94, 18.535], [5.266, 5.748, 22.618], [8.925, 1.948, 18.637], [3.508, 0.53, 20.652], [-0.117, 4.795, 17.135], [5.271, 9.621, 21.137], [5.263, 2.94, 22.664], [4.795, 5.35, 16.737], [3.521, 8.506, 20.847], [8.714, 7.116, 18.827], [3.515, 1.79, 22.234], [1.603, 3.579, 17.216], [3.517, 3.254, 20.839], [5.362, 4.602, 19.016], [7.02, 7.039, 22.242], [0.023, 8.51, 20.845], [0.025, 5.787, 20.653], [7.013, 3.26, 20.845], [-0.018, 0.698, 18.468], [0.023, 7.043, 22.236], [1.772, 9.628, 21.138], [3.524, 5.783, 20.656], [5.268, 8.683, 17.518], [1.791, 4.663, 18.957], [5.265, 9.4, 14.454], [7.016, 1.793, 22.236], [8.775, 8.19, 22.667], [7.204, 4.748, 16.842], [7.15, 2.139, 16.951], [6.932, 10.021, 17.026], [6.463, 0.697, 15.584], [3.59, 10.162, 17.225], [5.258, 0.383, 13.112], [2.335, 2.081, 15.334], [10.078, 8.865, 13.343], [6.677, 7.181, 14.257], [4.753, 3.729, 12.477], [1.776, 3.601, 12.162], [3.881, 4.137, 14.698], [7.314, 5.375, 14.849], [10.134, 10.225, 16.667], [8.423, 3.45, 14.842], [9.768, 4.546, 13.251], [8.451, 7.693, 13.74], [0.659, 2.073, 14.773], [6.932, 7.505, 17.084], [7.934, 8.191, 12.164]]}, "run_times": ["melt and quench of 2 cells with the learned potential PET-MAD, 64 runs (162 atoms): 2,383 to 5,736 s each on 4 vCPUs (AMD EPYC, Intel Xeon).", "r²SCAN relaxation, 128 runs (162 atoms): 90 to 1,083 s each on 16 vCPUs (AMD EPYC, Intel Xeon).", "HSE06 single point, 4 runs (162 atoms): 473 to 665 s each on 16 vCPUs (AMD EPYC, Intel Xeon)."]}